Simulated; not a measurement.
{"formula": "Na4PaNp3N8", "space_group": "R-3m", "property": "Mössbauer parameters", "of": {"nucleus": "237Np"}, "method": {"name": "r²SCAN", "program": "dft", "known_error": "In our tests its isomer shifts missed 6 measured ones by 6 mm/s on average, of a range of 92."}, "notes": ["The parameters are for atoms at rest. They are calculated with harder PAW data than usual. Velocities are for the γ ray of 59.54 keV. The coupling is eQVzz, for the ground level's tabulated quadrupole moment Q of +3886 mb (Stone, IAEA, INDC(NDS)-0833, 2021).", "The isomer shift is against NpAl₂, from the density at the nucleus by a straight line that is fitted to the measured shifts of 6 sites. So few sites, of which only one is in a metal, make the known error itself unsure. The one of Np(VI) was missed by 16 mm/s when it was left out of the fit. We haven't compared this nucleus's calculated couplings with measured ones.", "Spin–orbit coupling is left out, which can move the gradients at and beside Pa and Np. In our tests it moved some heavy elements' by next to nothing, and Bi's in Bi₂Se₃ by over half.", "The gradients are those of the magnetic state, whose order, uneven filling of the orbitals or slight distortion can give a site a gradient or an asymmetry that the structure's symmetry forbids.", "The remaining notes are on the crystal's structure and ground state.", "Few compounds of Pa have been made, so a missing competing phase is likelier than usual.", "A partly filled 5f shell has several states in r²SCAN, and a calculation can end in one that is up to 0.1 eV per atom above the lowest, with another gap and another ranking of the magnetic orders. In our tests, r²SCAN's volumes for metals with moments on uranium, plutonium or americium ran from 6% too small to 15% too large.", "The ground state's moments on neptunium are the spins alone, without the orbital moments that spin–orbit coupling brings. The real moments on neptunium, and their order, may be quite different, and in many such metals they vanish.", "DFT can miss strong correlation in the 5f bands of protactinium and neptunium, so the real states at the Fermi level may be quite different.", "The ground state's two gaps alone don't show whether spin–orbit coupling has inverted the bands.", "r²SCAN can give a metal moments that are too large, or that the real one lacks, and can choose the wrong order."], "caution": "The crystal's structure or ground state is in some doubt; see the notes after the results.", "structure": {"cell": {"a": 7.024, "c": 16.831}, "sites": [["Na", "3a", 0, 0, 0], ["Na", "9e", 0.5, 0, 0], ["Pa", "3b", 0, 0, 0.5], ["Np", "9d", 0.5, 0, 0.5], ["N", "6c", 0, 0, 0.2277], ["N", "18h", 0.1647, 0.8353, 0.1055]], "relaxed_in": "r²SCAN", "starting_structure": "a calculated one from the Alexandria database"}, "values": {"sites": {"Np": {"isomer_shift_mm_per_s": -27, "quadrupole_coupling_mm_per_s": null}}}, "ground_state": {"method": "r²SCAN", "program": "dft", "energy_above_hull_meV_per_atom": 28, "magnetic_order": "ferromagnetic", "kind_of_order_is_decided_in_this_method": false}, "notes_on_the_results": {"notes": ["At Np the calculation gives a quadrupole coupling eQVzz of +156.96 mm/s, from Vzz = +80.2 along c and η = 0.06, with Vzz in 10²¹ V/m².", "No quadrupole coupling is given as a value, since the f shell may be partly filled, and this calculation can't be relied on for which of its orbitals are filled.", "No hyperfine field is given, since at Np it usually comes mostly from the 5f electrons' orbital moment, which needs spin–orbit coupling.", "The remaining notes are on the crystal's structure and ground state.", "The magnetic order is undecided, since the lowest states are too close to rank with confidence.", "The ground state's bands, in r²SCAN, touch or overlap only slightly, and that functional can close a real gap."]}, "run_times": {"this_property": ["r²SCAN single point with electric field gradients, 2 runs (16 atoms, spin-polarised, 800 eV cutoff): 2.8 min (7×7×7 k-mesh) and 4.0 min (9×9×9 k-mesh) on 16 vCPUs (Intel Xeon)."]}}